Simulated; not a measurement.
{"formula": "MnFe3Ga2", "space_group": "C2/c", "property": "plasma frequency and Fermi velocity", "method": {"name": "r²SCAN", "program": "The DFT code and BoltzTraP2 26.3.1", "known_error": "In our tests on 28 metals, its plasma frequencies missed the measured ones by 13% in the median and were mostly too high, most of all in the magnets Fe and FeSn, at 1.7 and 2.6 times the measured."}, "notes": ["BoltzTraP2 interpolated the bands from 12359 irreducible k-points. The sums over the Fermi surface are at 300 K, without spin–orbit coupling. The plasma frequency is Drude's, unscreened. All electrons are taken to have one mean free path λ, which isn't calculated. Correlations that make electrons heavier are left out.", "These are the figures of the magnetic order that is given, and can change much with that order.", "The remaining notes are on the crystal's structure and ground state.", "r²SCAN puts the magnetic metals Cr, Fe and Co too low in energy beside many of their compounds, so one that has been made can seem unstable, most of all where that element is among its competing phases.", "r²SCAN can give a metal moments that are too large, or that the real one lacks, and can choose the wrong order."], "structure": {"cell": {"a": 10.33, "b": 8.205, "c": 8.781, "beta": 125.88}, "sites": [["Mn", "8f", 0.2035, 0.1272, 0.0822], ["Fe", "8f", 0.038, 0.3799, 0.9096], ["Fe", "8f", 0.0505, 0.1306, 0.4139], ["Fe", "8f", 0.2001, 0.3781, 0.5753], ["Ga", "8f", 0.1202, 0.1202, 0.7419], ["Ga", "8f", 0.1258, 0.3704, 0.248]], "relaxed_in": "r²SCAN", "starting_structure": "a calculated one from the Alexandria database"}, "values": {"plasma_frequency_eV": 4.6, "rms_fermi_velocity_1e5_m_per_s": 5.21, "resistivity_times_mean_free_path_1e-16_ohm_m2": 14.7, "lowest_plasma_frequency_eV": 4.22, "highest_plasma_frequency_eV": 4.95, "resistivity_times_mean_free_path_along_best_axis_1e-16_ohm_m2": 12.9, "resistivity_times_mean_free_path_along_worst_axis_1e-16_ohm_m2": 15.8, "spin_polarisation_of_current_percent": 78}, "ground_state": {"method": "r²SCAN", "program": "dft", "energy_above_hull_meV_per_atom": 76, "magnetic_order": "ferromagnetic"}, "notes_on_the_results": {"notes": ["The plasma frequency is 4.95 eV at 10° from the normal to the ab plane, 4.62 along b and 4.22 at 10° from a, with a root mean square of 4.60.", "The resistivity times λ is 12.9 × 10⁻¹⁶ Ω m² at 13° from the normal to the ab plane, 15.7 along b and 15.8 at 13° from a, with a harmonic mean of 14.7.", "The mean plasma frequency is 4.34 eV for the majority spin and 1.53 eV for the minority spin, which add in squares. In these sums the two spins have 0.16 and 0.21 states per eV and atom, with root-mean-square velocities of 7.51 and 2.29 × 10⁵ m/s. With one relaxation time, the current's spin polarisation is 78%, in favour of the majority spin."]}, "run_times": {"this_property": ["r²SCAN single point with band energies, 95 runs (24 atoms, 288 k-points, spin-polarised): from 89 s (bands at 229 k-points) to 6.7 min (bands at 219 k-points) on 16 vCPUs, summing to 3.5 h.", "BoltzTraP2, band interpolation and Boltzmann transport, 4 runs (24 atoms): from 7 s (21 bands, 72 irreducible k-points) to 27 s (23 bands, 1,433 irreducible k-points) on 4 vCPUs (Intel Xeon), summing to 57 s.", "BoltzTraP2, band interpolation and Boltzmann transport, 2 runs (24 atoms, 23 bands): 56 s (4,152 irreducible k-points) and 7.5 min (12,359 irreducible k-points) on 32 vCPUs.", "Together these used 60 vCPU-hours."]}}